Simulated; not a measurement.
{"formula": "Ba2AlNbO6", "space_group": "R-3m", "property": "band gap", "method": {"name": "HSE06, without phonons or spin–orbit coupling, but for the values that name the coupling", "program": "dft"}, "values": {"band_gap_eV": 4.22, "gap_type": "direct", "valence_top_at": "Γ", "conduction_bottom_at": "Γ", "least_direct_gap_eV": 4.22, "band_gap_with_spin_orbit_eV": 4.22}, "structure": {"cell": {"a": 5.757, "c": 28.102}, "sites": [["Ba", "6c", 0, 0, 0.1323], ["Ba", "6c", 0, 0, 0.2822], ["Al", "3a", 0, 0, 0], ["Al", "3b", 0, 0, 0.5], ["Nb", "6c", 0, 0, 0.4064], ["O", "18h", 0.1486, 0.8514, 0.4568], ["O", "18h", 0.163, 0.837, 0.0388]], "relaxed_in": "r²SCAN", "starting_structure": "a calculated one from the Alexandria database"}, "ground_state": {"method": "r²SCAN", "program": "dft", "energy_above_hull_meV_per_atom": 37, "band_gap_eV": 3.19, "magnetic_order": "none"}, "notes_on_the_results": {"notes": ["Spin–orbit coupling doesn't change the gap in r²SCAN on this structure, and so is taken not to change HSE06's.", "The remaining notes are on the crystal's structure and ground state.", "Another structure of this formula, one built by analogy with a form of Sr₂AlNbO₆, in space group Fm-3m, lies 27 meV per atom below the crystal."], "on_the_method": {"known_error": "In our tests on 35 oxides of early transition metals to which it gave over 4 eV, HSE06's gap was always wider than the measured one, mostly an edge of absorption, by 1.0 eV on average."}}, "run_times": {"this_property": ["HSE06 single point with band energies (20 atoms, 25 k-points, bands at 3 k-points): 17 s on 16 vCPUs (AMD EPYC).", "r²SCAN+SOC single point with band energies (20 atoms, 32 k-points, with a search for the band edges over many further k-points): 16 s on 16 vCPUs (AMD EPYC).", "Together these used 8.8 vCPU-minutes.", "Of these, the runs added for a study of the band edges with spin–orbit coupling (methods run: r²SCAN+SOC) used 4.3 vCPU-minutes.", "A calculation may also rest on runs that weren't added for it."]}}